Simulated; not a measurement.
{"material": "amorphous SiO₂/largely crystalline HfO₂ with an oxide layer of 50% Ge and 50% Nb", "family": "dipole layers between amorphous silica and largely crystalline hafnia", "design": {"dopant": "Nb", "codopant": "Ge", "share": 50}, "added_cations_1e14_per_cm2": {"Ge": 3.63, "Nb": 3.63}, "method": "Learned potentials made this structure. NEP89 quenched the two films, and PET-MAD relaxed them, and then, with every mass set to 25 u, melted the middle of the stack at 5000 K, held it at 3200 K for 4.5 ps, cooled it to 1400 K in 9 ps and then to 100 K, and relaxed it. r²SCAN at 500 eV (PAW, Γ point, dipole correction) then relaxed it for up to 12 steps, towards 0.12 eV/Å. Atoms tagged 0 stayed where the potentials put them, and those tagged 2 moved as one body. The undoped stacks' and crystalline oxides' values were calculated beforehand in the DFT code, with the same PAW files. A threshold shift is the vacuum step of a blank, which is the same stack with a layer of HfO₂, less this stack's.", "check_against_measurements": "This method missed its check: for six elements, differences between mean shifts were 0.32 V off, where 0.25 was allowed and predicting no change gives 0.44. That supports a large change's direction, and not its size. The other quantities are unchecked. No measured shift was compared for Ge. No measured shift was compared for Nb.", "limits": "There is no silicon channel, gate metal or fixed charge, and the layer was put at the interface by hand. The potentials have no explicit long-range electrostatics. PET-MAD's energies favour large dipoles more than r²SCAN's do, so it probably exaggerates differences between layers. The slab's free faces can set its gap. The melt's height is fixed by an assumed volume for each oxide, which the added thickness mostly repeats.", "note": "This is one small glass. Its step scatters from glass to glass by 0.6 to 1.2 V, depending on the layer, so only the mean of many is a prediction. A state's shares are as the DFT code divides it among the atoms, and another division would give other shares.", "zero_of_the_shifts": "The blank only adds HfO₂ to HfO₂, which should shift nothing, yet its vacuum step lies 0.26 ± 0.05 V from that of the stack with no layer, for an unknown cause. So the zero of these shifts is unsure by about that much, and those from the blank were mostly more negative than the measured ones. This layer's mean shift is negative from the blank and positive from the stack with no layer, so the calculation doesn't show which way it moves a threshold.", "threshold_shift_of_all_cells_V": {"mean": -0.135, "standard_error": 0.064, "cells": 125, "mean_from_the_stack_with_no_layer": 0.124}, "r2SCAN": {"vacuum_step_hafnia_less_silica_eV": -1.234, "slab_gap_eV": 3.329, "highest_filled_state_shares": {"O": 0.96, "Si": 0.0, "Hf": 0.04, "Nb": 0.0, "Ge": 0.0}, "lowest_empty_state_shares": {"O": 0.29, "Si": 0.0, "Hf": 0.03, "Nb": 0.68, "Ge": 0.0}, "threshold_shift_V": -0.588, "largest_force_left_eV_per_angstrom": 0.069, "dopants": {"Ge": {"effective_coordination_number": 3.99, "oxygen_bond_angstrom": 1.751, "share_of_its_oxygens_on_Si": 0.8, "share_of_its_oxygens_on_Hf": 0.0}, "Nb": {"effective_coordination_number": 4.25, "oxygen_bond_angstrom": 1.903, "share_of_its_oxygens_on_Si": 0.28, "share_of_its_oxygens_on_Hf": 0.56}}, "Si_O_Si_bridges": 39, "oxygens_on_one_Si": 18, "O_O_bonds": 0}, "structure_from_the_learned_potentials": {"cell_angstrom": [10.5, 10.5, 29.0], "elements": "O O Si O O O O O O Si Si Si Si O O Si O Si O O O Si Si O O Si O O Si O O O O Si O Si Si O O Si O O O O O O O O Si O O O Si O O O O Si Si Si Si O Si Si O O O O O Si O O Hf O O Hf O Hf Hf O O O Hf Hf O O Hf O Hf O Hf O O O Hf O Hf O O O O O Hf O O O O O O O O O O O O O O O O Hf O O Hf Hf O O O Hf O O Hf Hf O O O Hf O O Hf Hf O Hf Hf Hf Nb O Nb Ge Ge Nb O O O O O O O Ge O O O O O Ge O O O Nb O O", "tags": "11001001010010001110111011101010100111100110100101100101011000010011101021212121212121112222221211111221222211121111211111121122221122221221212211111111111111111111111111", "positions_angstrom": [[4.724, 7.836, 14.701], [2.161, 6.775, 10.787], [0.344, 5.976, 6.061], [9.718, 9.804, 5.25], [3.485, 2.678, 9.606], [4.152, 6.838, 7.748], [7.251, 0.693, 5.134], [8.025, 3.474, 11.952], [0.529, 8.757, 7.368], [8.167, 9.271, 10.349], [0.458, 9.596, 8.74], [3.5, 6.407, 6.321], [1.044, 4.732, 13.205], [6.832, 5.11, 6.611], [0.654, 3.058, 7.793], [5.507, 4.121, 6.48], [7.099, 10.273, 9.614], [7.813, 6.234, 10.438], [7.915, 5.493, 9.022], [6.113, 8.684, 7.754], [1.463, 1.731, 10.458], [4.756, 3.642, 9.552], [6.538, 2.771, 11.99], [4.323, 5.068, 5.864], [2.503, 4.907, 12.448], [1.716, 8.291, 11.199], [4.449, 8.581, 9.768], [5.189, 3.599, 7.988], [0.53, 2.059, 9.134], [5.562, 2.706, 5.608], [5.646, 3.491, 13.129], [8.28, 10.356, 7.337], [2.222, 7.42, 14.211], [6.818, 10.139, 8.02], [4.544, 0.043, 5.218], [4.282, 9.46, 11.133], [3.043, 1.793, 10.883], [8.274, 9.608, 11.919], [9.578, 9.354, 9.581], [5.759, 1.071, 5.771], [3.595, 9.379, 7.368], [4.153, 5.027, 10.208], [5.886, 2.96, 10.518], [9.48, 6.137, 6.991], [0.112, 5.986, 13.567], [8.721, 3.647, 7.341], [3.735, 7.748, 5.359], [1.547, 9.074, 9.797], [0.486, 8.895, 5.734], [9.66, 2.449, 9.96], [0.479, 8.376, 12.251], [1.92, 6.02, 6.539], [4.563, 8.34, 8.172], [6.839, 1.246, 12.478], [1.916, 9.595, 5.289], [3.211, 2.37, 12.382], [0.292, 7.362, 5.165], [3.36, 5.848, 11.357], [3.498, 6.804, 15.026], [8.717, 0.44, 5.866], [3.476, 9.358, 5.74], [0.119, 4.393, 5.582], [10.071, 3.192, 6.576], [8.11, 0.333, 12.96], [9.642, 1.796, 5.864], [0.574, 0.648, 8.364], [4.413, 6.649, 12.239], [5.509, 9.157, 12.165], [3.976, 5.293, 14.608], [8.234, 5.179, 7.478], [9.028, 6.068, 11.548], [5.866, 0.78, 7.367], [6.676, 5.917, 22.339], [8.797, 8.209, 17.653], [4.927, 7.03, 22.048], [6.534, 6.729, 18.434], [6.675, 4.544, 23.811], [4.931, 4.209, 19.761], [1.429, 3.253, 23.439], [8.173, 4.78, 14.318], [3.178, 4.544, 23.81], [6.846, 8.315, 19.768], [8.428, 8.503, 23.435], [3.274, 1.602, 18.611], [1.43, 9.758, 21.853], [3.252, 0.424, 20.248], [8.475, 3.998, 19.821], [10.391, 3.102, 19.85], [3.176, 5.917, 22.337], [3.177, 9.794, 23.811], [10.177, 0.67, 22.335], [10.177, 4.546, 23.812], [3.178, 2.103, 23.866], [6.678, 7.353, 23.864], [1.374, 9.462, 19.718], [1.429, 4.508, 21.856], [10.199, 6.86, 18.5], [8.468, 5.352, 18.302], [4.887, 5.566, 18.316], [3.121, 5.676, 20.184], [6.946, 6.179, 16.476], [8.426, 4.508, 21.857], [8.428, 3.253, 23.439], [10.233, 5.651, 20.195], [10.177, 2.105, 23.863], [3.176, 7.352, 23.862], [4.927, 1.782, 22.049], [10.177, 7.356, 23.863], [10.111, 0.383, 19.937], [10.145, 5.769, 16.404], [10.057, 0.376, 16.616], [8.426, 9.758, 21.851], [3.193, 8.453, 19.933], [3.015, 6.678, 16.53], [1.596, 0.408, 18.293], [4.962, 8.044, 18.193], [8.427, 7.032, 22.048], [1.383, 5.442, 18.165], [6.663, 5.61, 20.185], [6.567, 1.712, 18.316], [10.02, 8.357, 19.918], [6.637, 3.085, 19.921], [10.433, 1.708, 18.262], [6.677, 0.667, 22.339], [1.662, 2.966, 17.858], [3.147, 3.076, 20.047], [10.176, 9.796, 23.805], [1.428, 8.503, 23.435], [4.927, 9.755, 21.854], [1.429, 1.784, 22.048], [8.373, 9.586, 19.551], [1.518, 4.262, 19.821], [4.928, 4.506, 21.854], [6.678, 2.103, 23.865], [6.678, 9.794, 23.81], [4.928, 8.501, 23.438], [3.852, 2.482, 15.261], [8.427, 1.784, 22.048], [3.177, 0.667, 22.34], [3.237, 6.951, 18.482], [1.427, 7.033, 22.047], [4.988, 9.487, 19.694], [10.176, 5.918, 22.34], [4.928, 3.252, 23.437], [3.874, 3.51, 13.881], [9.464, 1.242, 12.74], [0.883, 4.377, 16.508], [9.552, 2.638, 11.7], [0.541, 7.67, 13.866], [8.865, 9.64, 16.159], [7.116, 7.16, 13.527], [1.527, 4.105, 14.676], [6.666, 5.589, 11.422], [4.015, 0.496, 10.758], [0.267, 3.664, 12.333], [10.031, 8.472, 15.039], [6.716, 0.394, 20.104], [5.498, 7.688, 13.139], [4.844, 2.842, 18.201], [1.37, 7.981, 18.282], [9.95, 3.245, 16.641], [8.512, 2.233, 18.639], [2.954, 9.006, 11.935], [7.82, 5.666, 12.843], [8.025, 10.323, 14.523], [7.564, 7.792, 10.147], [7.11, 3.307, 16.742], [8.066, 4.756, 16.248], [7.675, 10.424, 17.62], [4.867, 0.354, 18.212]]}, "structure_after_r2SCAN": {"cell_angstrom": [10.5, 10.5, 29.0], "elements": "O O Si O O O O O O Si Si Si Si O O Si O Si O O O Si Si O O Si O O Si O O O O Si O Si Si O O Si O O O O O O O O Si O O O Si O O O O Si Si Si Si O Si Si O O O O O Si O O Hf O O Hf O Hf Hf O O O Hf Hf O O Hf O Hf O Hf O O O Hf O Hf O O O O O Hf O O O O O O O O O O O O O O O O Hf O O Hf Hf O O O Hf O O Hf Hf O O O Hf O O Hf Hf O Hf Hf Hf Nb O Nb Ge Ge Nb O O O O O O O Ge O O O O O Ge O O O Nb O O", "tags": "11001001010010001110111011101010100111100110100101100101011000010011101021212121212121112222221211111221222211121111211111121122221122221221212211111111111111111111111111", "positions_angstrom": [[4.954, 7.863, 14.59], [2.378, 6.903, 10.685], [0.344, 5.976, 6.061], [9.718, 9.804, 5.25], [3.518, 2.952, 9.802], [4.152, 6.838, 7.748], [7.251, 0.693, 5.134], [8.16, 3.517, 11.891], [0.529, 8.757, 7.368], [8.186, 9.276, 10.311], [0.458, 9.596, 8.74], [3.5, 6.407, 6.321], [1.304, 4.747, 12.924], [6.832, 5.11, 6.611], [0.654, 3.058, 7.793], [5.507, 4.121, 6.48], [7.123, 10.302, 9.605], [7.839, 6.283, 10.38], [7.865, 5.506, 8.994], [6.113, 8.684, 7.754], [1.562, 1.721, 10.387], [4.877, 3.748, 9.559], [6.685, 2.802, 11.91], [4.323, 5.068, 5.864], [2.751, 4.913, 12.165], [1.88, 8.393, 11.12], [4.498, 8.646, 9.755], [5.189, 3.599, 7.988], [0.574, 2.052, 9.113], [5.562, 2.706, 5.608], [5.74, 3.393, 13.071], [8.28, 10.356, 7.337], [2.461, 7.448, 14.003], [6.818, 10.139, 8.02], [4.544, 0.043, 5.218], [4.404, 9.595, 11.079], [3.104, 1.857, 10.899], [8.414, 9.621, 11.859], [9.59, 9.283, 9.538], [5.759, 1.071, 5.771], [3.595, 9.379, 7.368], [4.466, 5.242, 10.074], [6.033, 3.023, 10.445], [9.48, 6.137, 6.991], [0.383, 6.002, 13.296], [8.721, 3.647, 7.341], [3.735, 7.748, 5.359], [1.624, 9.154, 9.732], [0.486, 8.895, 5.734], [9.704, 2.413, 9.922], [0.63, 8.435, 12.146], [1.92, 6.02, 6.539], [4.563, 8.34, 8.172], [7.012, 1.265, 12.333], [1.916, 9.595, 5.289], [3.204, 2.283, 12.457], [0.292, 7.362, 5.165], [3.596, 5.98, 11.218], [3.734, 6.799, 14.79], [8.717, 0.44, 5.866], [3.476, 9.358, 5.74], [0.119, 4.393, 5.582], [10.071, 3.192, 6.576], [8.269, 0.375, 12.852], [9.642, 1.796, 5.864], [0.574, 0.648, 8.364], [4.584, 6.817, 12.138], [5.645, 9.304, 12.098], [4.217, 5.3, 14.357], [8.234, 5.179, 7.478], [9.153, 6.177, 11.37], [5.866, 0.78, 7.367], [7.068, 6.041, 21.977], [8.997, 8.209, 17.432], [5.32, 7.155, 21.686], [6.939, 6.888, 18.105], [7.067, 4.668, 23.449], [5.322, 4.336, 19.397], [1.821, 3.378, 23.077], [8.53, 4.849, 14.1], [3.57, 4.669, 23.448], [7.177, 8.45, 19.492], [8.82, 8.628, 23.073], [3.668, 1.739, 18.177], [1.822, 9.883, 21.49], [3.655, 0.56, 19.854], [8.874, 4.065, 19.502], [10.777, 3.192, 19.522], [3.568, 6.041, 21.974], [3.569, 9.918, 23.449], [10.569, 0.795, 21.973], [10.569, 4.671, 23.45], [3.57, 2.228, 23.504], [7.07, 7.478, 23.502], [1.758, 9.587, 19.357], [1.821, 4.632, 21.493], [10.561, 6.962, 18.204], [8.895, 5.388, 17.976], [5.282, 5.711, 17.971], [3.505, 5.788, 19.826], [7.323, 6.198, 16.19], [8.818, 4.633, 21.494], [8.82, 3.377, 23.076], [10.6, 5.76, 19.873], [10.57, 2.23, 23.501], [3.568, 7.477, 23.499], [5.32, 1.906, 21.686], [10.57, 7.48, 23.501], [10.512, 0.492, 19.613], [10.53, 5.896, 16.074], [10.337, 0.404, 16.363], [8.818, 9.882, 21.489], [3.573, 8.579, 19.591], [3.219, 6.574, 16.274], [1.978, 0.522, 17.927], [5.339, 8.176, 17.838], [8.819, 7.157, 21.685], [1.679, 5.539, 17.889], [7.068, 5.737, 19.82], [6.946, 1.832, 17.98], [10.402, 8.478, 19.581], [7.021, 3.207, 19.577], [10.809, 1.798, 17.922], [7.069, 0.792, 21.976], [2.015, 3.089, 17.524], [3.544, 3.186, 19.661], [10.569, 9.921, 23.442], [1.82, 8.628, 23.073], [5.319, 9.879, 21.492], [1.821, 1.909, 21.686], [8.727, 9.685, 19.282], [1.904, 4.339, 19.492], [5.32, 4.63, 21.491], [7.07, 2.228, 23.502], [7.07, 9.919, 23.448], [5.32, 8.625, 23.075], [3.939, 2.538, 15.325], [8.819, 1.908, 21.685], [3.569, 0.792, 21.977], [3.634, 7.066, 18.17], [1.819, 7.158, 21.684], [5.354, 9.635, 19.337], [10.568, 6.043, 21.977], [5.32, 3.377, 23.075], [3.982, 3.456, 13.848], [9.625, 1.286, 12.693], [1.253, 4.515, 16.228], [9.667, 2.673, 11.645], [0.767, 7.668, 13.712], [9.108, 9.678, 15.944], [7.356, 7.315, 13.399], [1.822, 4.111, 14.371], [6.795, 5.615, 11.458], [4.158, 0.632, 10.664], [0.462, 3.696, 12.091], [10.252, 8.471, 14.865], [7.077, 0.523, 19.786], [5.72, 7.807, 13.019], [5.245, 2.987, 17.848], [1.741, 8.086, 17.951], [10.292, 3.391, 16.363], [8.898, 2.279, 18.34], [3.062, 9.182, 11.875], [8.052, 5.81, 12.746], [8.167, 10.363, 14.402], [7.504, 7.828, 10.121], [7.483, 3.308, 16.421], [8.455, 4.776, 16.013], [7.977, 10.475, 17.366], [5.259, 0.48, 17.827]]}, "run_times": ["melt and quench of 2 cells with the learned potential PET-MAD, 64 runs (170 atoms): 2,487 to 5,472 s each on 4 vCPUs (AMD EPYC, Intel Xeon).", "r²SCAN relaxation, 128 runs (170 atoms): 121 to 1,749 s each on 16 vCPUs (AMD EPYC, Intel Xeon).", "HSE06 single point, 4 runs (170 atoms): 461 to 986 s each on 16 vCPUs (AMD EPYC, Intel Xeon)."]}